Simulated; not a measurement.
{"formula": "RbH2PO4", "space_group": "Fdd2", "property": "large polarons", "method": {"name": "r²SCAN, by Fröhlich's model and Feynman's solution of it, from the band masses, the Born charges and the vibrations at Γ", "program": "dft", "known_error": "In our tests on six simple semiconductors and halides, the electrons' coupling lay within 20% of the value that follows from measurements in five (listed by Devreese, arXiv:cond-mat/0004497) and was half of it in CuCl (whose measured phonon we took from memory), and holes, edges of d or f bands and compounds of Pb, Bi or Po weren't tested."}, "notes": ["Masses are in electron masses, at the polar phonons' energy from each band edge, and α is the Fröhlich coupling. The model leaves out short-range forces, which can trap a carrier whatever its α.", "The remaining notes are on the crystal's structure and ground state.", "The gap in r²SCAN is typically 20 to 30% too narrow, by our tests."], "caution": "Some of these results are doubtful; see the notes after them.", "values": {"electron_frohlich_coupling": 3.37, "electron_polaron_binding_meV": 208, "electron_polaron_mass_m_e": 1.0, "hole_frohlich_coupling": 16.5, "hole_polaron_binding_meV": null, "hole_polaron_mass_m_e": null, "mean_longitudinal_polar_phonon_meV": 59}, "structure": {"cell": {"a": 10.739, "b": 10.878, "c": 7.285}, "sites": [["Rb", "8a", 0, 0, 0], ["H", "16b", 0.0708, 0.2095, 0.6346], ["P", "8a", 0, 0, 0.5187], ["O", "16b", 0.0289, 0.3856, 0.1287], ["O", "16b", 0.1138, 0.0288, 0.3873]], "relaxed_in": "r²SCAN", "starting_structure": "a calculated one from the Materials Project"}, "ground_state": {"method": "r²SCAN", "program": "dft", "energy_above_hull_meV_per_atom": 0, "magnetic_order": "none"}, "notes_on_the_results": {"notes": ["ε∞ is 2.24 and ε₀ is 5.82, and 1/ε∞ − 1/ε₀, as a mean over directions, is 0.274. The longitudinal polar modes that screen most lie between 14 and 321 meV. One mean stands for them only roughly.", "Electrons, at Γ: the conductivity mass is 0.50, and α uses ⟨√m⟩² = 0.50. Summed over the polar modes, α is 3.37, and with a mean phonon of 59 meV the length √(ħ/2mω) is 11.4 Å. The polaron is bound by 208 meV, and its mass is 1.0.", "Holes, at Γ: the conductivity mass is 10, and α uses ⟨√m⟩² = 12. Summed over the polar modes, α is 16.51, and with a mean phonon of 60 meV the length √(ħ/2mω) is 2.3 Å. The polaron is bound by 1900 meV, and its mass is 27000. With the band's anisotropy, the coupling is taken to add to the polaron's mass as α = 19.70 would in a round band. By direction and band, the masses run from about 6.2 to 49 or more, so one mass stands for them only roughly. The polaron's binding and mass count as no value, since so strongly coupled a carrier may well trap itself and hop, which a large polaron's model doesn't describe."]}, "run_times": {"this_property": ["r²SCAN DFPT Γ-point phonons, permittivity and Born charges with their ground state (16 atoms, 45 k-points, further k-points of its own for the field's response): 23 s on 16 vCPUs (AMD EPYC).", "r²SCAN single point with band energies (16 atoms, 45 k-points, bands at 56 k-points): 20 s on 4 vCPUs (AMD EPYC).", "Together these used 7.5 vCPU-minutes."]}}